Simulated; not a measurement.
{"formula": "HfCrZn11", "space_group": "C2/m", "property": "magnetic ground state among collinear orders", "method": {"name": "r²SCAN", "program": "dft", "known_error": "On metals of V to Ni other than oxides and halides in our tests, it told rightly whether a magnet has a net moment or is an antiferromagnet in 82 of 96, made strong magnets' net moments 14% too large on average, and gave moments to 13 of 22 that have no magnetic order. Its competing phases and elements may have used any of our builds. Put on one zero, their energies agreed within 0.13 meV per atom in nine of ten, but about one magnetic run in fifty ended in another state."}, "notes": ["The moments are spins alone, and a site's is that within a sphere whose radius is about 0.4 of its atom's shortest bond.", "The values with spin–orbit coupling rest on a further run, with no atom moved and the spins started along c. All the others leave it out.", "r²SCAN puts the magnetic metals Cr, Fe and Co too low in energy beside many of their compounds, so one that has been made can seem unstable, most of all where that element is among its competing phases.", "Plain r²SCAN's moments in the antiferromagnetic metals that we tested were about right where the measured ones are large, but 1 to 2 μB too high where those are about 2 μB or less. Plain r²SCAN also gives moments, small or large, to many metals that have no magnetic order."], "caution": "Some of these results are doubtful; see the notes after them.", "structure": {"cell": {"a": 5.138, "b": 12.171, "c": 6.596, "beta": 111.95}, "sites": [["Hf", "2a", 0, 0, 0], ["Cr", "2c", 0, 0, 0.5], ["Zn", "2d", 0, 0.5, 0.5], ["Zn", "4e", 0.25, 0.25, 0], ["Zn", "8j", 0.105, 0.3937, 0.2111], ["Zn", "8j", 0.1666, 0.1748, 0.3488]], "relaxed_in": "r²SCAN", "starting_structure": "a calculated one from the Alexandria database"}, "values": {"magnetic_order": "antiferromagnetic", "kind_of_order_is_decided_in_this_method": true, "net_moment_μB_per_formula_unit": 0.0, "site_moments_μB": {"Cr": [3.22, -3.22]}, "with_spin_orbit": {"sizes_of_spin_moments_μB": {"Cr": 3.21}}, "without_it_on_the_same_k_points": {"sizes_of_spin_moments_μB": {"Cr": 3.21}}, "list_of_orders": [{"order": "the ground state's order (spins opposed in all of the Cr–Cr pairs at 5.17 Å and 2/3 at 6.59 Å)", "energy_meV_per_magnetic_atom": -120}, {"order": "spins opposed in all of the Cr–Cr pairs at 5.17 Å and 1/3 at 6.59 Å", "energy_meV_per_magnetic_atom": -85}, {"order": "spins opposed in none of the Cr–Cr pairs at 5.17 Å and all at 6.59 Å", "energy_meV_per_magnetic_atom": -42}, {"order": "spins opposed in none of the Cr–Cr pairs at 5.17 Å and 1/3 at 6.59 Å", "energy_meV_per_magnetic_atom": -19.5}, {"order": "parallel spins", "energy_meV_per_magnetic_atom": 0}]}, "ground_state": {"method": "r²SCAN", "program": "dft", "energy_above_hull_meV_per_atom": 62}, "notes_on_the_results": {"notes": ["By their coarse meshes of k-points, the list's energies can be several meV off.", "Spins are opposed in all of the Cr–Cr pairs at 5.14 Å and in 2/3 at 6.60 Å. The spins form alternating (1 1 −1) layers, 4.4 Å apart.", "This is the lowest state found from six collinear starts. The list's distances and energies, per Cr, are from rougher runs with fewer k-points, on the structure relaxed from parallel spins. With the two compared states relaxed and with the full k-points, this state lies 131 meV per Cr below parallel spins. The list leaves out further states, from −9.7 up."]}}